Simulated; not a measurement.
{"formula": "Cs2TmLuO4", "space_group": "P-3m1", "property": "relaxed structure and formation energy", "method": {"name": "r²SCAN", "program": "our DFT code", "known_error": "On compounds of trivalent lanthanides with 4f in the core in our tests, it missed measured volumes by 1.5% and five formation enthalpies by 0.1 eV per atom on average. Its competing phases and elements may have used any of our builds. Put on one zero, their energies agreed within 0.13 meV per atom in nine of ten, but about one magnetic run in fifty ended in another state."}, "notes": ["A learned potential took the relaxation's first steps, and DFT finished it. No distortion of lower symmetry was looked for, except any that an order of spins or orbitals brings, so the crystal may be unstable against one.", "The hull is built from a list of measured and predicted phases of these elements, in the same method. Most of those were relaxed by a learned potential and then loosely by DFT, which in a few left the potential's cell as it was.", "A label such as O1 counts that element's sites, in the structure's order.", "Our list of phases has no other structure of this formula, so none was compared.", "Tm is calculated as trivalent, with its 4f electrons held in the core, so their moment and levels are left out. Its PAW file is pslibrary's, regenerated with an added f projector that was set by agreement with VASP.", "Holding 4f in the core leaves false steps in formation energy from one lanthanide to the next. In our tests against measurement, and relative to La₂O₃, the sesquioxides in plain r²SCAN are bound too weakly by 0.4 eV for each Pr, 0.25 for Nd and 0.1 for Sm, and too strongly by up to 0.1 for Tb to Er and 0.2 for Tm. Gd's and Lu's, with 4f in the valence, are 0.15 and 0.2 too weak on that scale. The steps are smaller in alloys. The energy above the hull mostly cancels these steps. A frozen 4f shell overstates the lanthanides' contraction. In our r²SCAN tests against measured cells, insulators' volumes were typically 2% too large with Pr or Nd and 1 to 2% too small with Dy to Tm, against 0.5% too large with Y, La or Lu. Tm's empty 4f level may really lie below the conduction band, and narrow the gap.", "The gap in r²SCAN is usually too narrow, unless a real 4f level lies inside it."], "structure": {"cell": {"a": 3.467, "c": 13.598}, "sites": [["Cs", "2d", "1/3", "2/3", 0.2501], ["Tm", "1a", 0, 0, 0], ["Lu", "1b", 0, 0, 0.5], ["O", "2d", "1/3", "2/3", 0.581], ["O", "2d", "1/3", "2/3", 0.919]], "relaxed_in": "r²SCAN", "before_relaxation": {"source": "a calculated one from the Open Quantum Materials Database", "space_group": "P-3m1", "cell": {"a": 3.466, "c": 13.54}, "sites": [["Cs", "2d", "1/3", "2/3", 0.2501], ["Tm", "1a", 0, 0, 0], ["Lu", "1b", 0, 0, 0.5], ["O", "2d", "1/3", "2/3", 0.5808], ["O", "2d", "1/3", "2/3", 0.9177]]}}, "values": {"formation_energy_eV_per_atom": -2.909, "energy_above_hull_meV_per_atom": 4, "band_gap_eV": 3.09, "gap_is_direct": false, "least_direct_gap_eV": 3.43, "density_g_per_cm3": 7.9, "volume_Å3_per_atom": 17.69, "magnetic_order_without_4f_moments": "none", "dimensions_of_bonding": 3, "is_polar": false, "nearest_neighbours_Å": {"Lu–O": 2.28, "Tm–O": 2.28, "Cs–O": 3.05}, "neighbours": {"Cs": "6 O at 3.05 Å [distorted CsO₆ trigonal prism]", "Tm": "6 O at 2.28 Å [TmO₆ octahedron, angles 81 to 99°]", "Lu": "6 O at 2.28 Å [LuO₆ octahedron, angles 81 to 99°]", "O1": "3 Lu at 2.28 Å and 3 Cs at 3.05 Å", "O2": "3 Tm at 2.28 Å and 3 Cs at 3.05 Å"}, "shortest_distances_of_other_pairs_Å": {"Cs–Cs": 3.47, "Tm–Tm": 3.47, "Lu–Lu": 3.47, "Cs–Lu": 3.94, "Cs–Tm": 3.95}, "lowest_mixture_of_other_formulas": [{"formula": "Cs8Lu2O7", "space_group": "P2_1/c", "share_of_atoms": 0.483, "formation_energy_eV_per_atom": -1.984, "structure_is_by_analogy": true}, {"formula": "Tm2O3", "space_group": "Ia-3", "share_of_atoms": 0.312, "formation_energy_eV_per_atom": -4.015, "structure_is_from": "the Materials Project"}, {"formula": "CsLu3O5", "space_group": "Pnma", "share_of_atoms": 0.204, "formation_energy_eV_per_atom": -3.423, "structure_is_by_analogy": true}], "energy_above_that_mixture_meV_per_atom": 4}, "notes_on_the_results": {"notes": ["Through its 6 O, Tm shares edges with 6 Tm. Through its 6 O, Lu shares edges with 6 Lu. That count leaves out Cs.", "The formation energy is relative to bcc Cs, hcp Tm (taken without spin, though weak 5d moments would lower that metal by about 25 meV per atom in r²SCAN with 4f frozen), hcp Lu (ferromagnetic in r²SCAN, unlike the real metal; the moments lower that metal by about 25 meV per Lu atom) and O₂ molecules.", "No moments survive from a start with parallel spins.", "The band gap is indirect, from Γ to M. The least direct gap lies at M."]}, "run_times": {"relaxation_and_ground_state": ["The learned potential PET-OMat, first guess at the structure, which DFT may not use (8 atoms): 10 s on 4 vCPUs (AMD EPYC).", "Our DFT code, r²SCAN single point, 2 runs (8 atoms): 12 s (98 k-points, spin-polarised) and 23 s (324 k-points) on 4 vCPUs (Intel Xeon).", "Our DFT code, r²SCAN relaxation (8 atoms, 98 k-points, 5 steps): 16 s on 4 vCPUs (Intel Xeon).", "Our DFT code, r²SCAN single point with band energies, 2 runs (8 atoms, 98 k-points): 12 s (bands at 11 k-points) and 21 s (bands at 68 k-points) on 4 vCPUs (Intel Xeon).", "Together these used 6.3 vCPU-minutes."]}}